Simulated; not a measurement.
{"formula": "Zr3C2Bi", "space_group": "P6_3/mmc", "property": "plasma frequency and Fermi velocity", "method": {"name": "r²SCAN", "program": "The DFT code and BoltzTraP2 26.3.1", "known_error": "In our tests on 28 metals, its plasma frequencies missed the measured ones by 13% in the median and were mostly too high, most of all in the magnets Fe and FeSn, at 1.7 and 2.6 times the measured."}, "notes": ["BoltzTraP2 interpolated the bands from 10080 irreducible k-points. The sums over the Fermi surface are at 300 K, without spin–orbit coupling. The plasma frequency is Drude's, unscreened. All electrons are taken to have one mean free path λ, which isn't calculated. Correlations that make electrons heavier are left out."], "values": {"plasma_frequency_eV": 5.09, "rms_fermi_velocity_1e5_m_per_s": 7.33, "resistivity_times_mean_free_path_1e-16_ohm_m2": 14.4, "lowest_plasma_frequency_eV": 2.7, "highest_plasma_frequency_eV": 5.94, "resistivity_times_mean_free_path_along_best_axis_1e-16_ohm_m2": 10.7, "resistivity_times_mean_free_path_along_worst_axis_1e-16_ohm_m2": 47.9}, "structure": {"cell": {"a": 3.424, "c": 19.898}, "sites": [["Zr", "2a", 0, 0, 0], ["Zr", "4f", "1/3", "2/3", 0.127], ["C", "4f", "1/3", "2/3", 0.5702], ["Bi", "2b", 0, 0, 0.25]], "relaxed_in": "r²SCAN", "starting_structure": "a calculated one from the Open Quantum Materials Database"}, "ground_state": {"method": "r²SCAN", "program": "dft", "energy_above_hull_meV_per_atom": 0, "magnetic_order": "none"}, "notes_on_the_results": {"notes": ["The plasma frequency is 5.94 eV in the ab plane and 2.70 along c, with a root mean square of 5.09. On their own k-mesh, these sums have 0.31 states per eV and atom at the Fermi level.", "The resistivity times λ is 10.7 × 10⁻¹⁶ Ω m² in the ab plane and 47.9 along c, with a harmonic mean of 14.4."]}, "run_times": {"this_property": ["r²SCAN single point with band energies (12 atoms, 288 k-points, bands at 48 k-points): 21 s on 4 vCPUs (AMD EPYC).", "r²SCAN single point with band energies, 20 runs (12 atoms, 288 k-points): from 11 s (bands at 120 k-points) to 39 s (bands at 1,440 k-points) on 16 vCPUs (AMD EPYC), summing to 8.6 min.", "BoltzTraP2, band interpolation and Boltzmann transport, 5 runs (12 atoms, 9 bands): from 10 s (48 irreducible k-points) to 39 s (1,566 irreducible k-points) on 4 vCPUs (AMD EPYC), summing to 84 s.", "BoltzTraP2, band interpolation and Boltzmann transport, 2 runs (12 atoms, 9 bands): 98 s (3,640 irreducible k-points) and 13 min (10,080 irreducible k-points) on 32 vCPUs.", "Together these used 10 vCPU-hours."]}}